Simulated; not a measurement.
{"formula": "Rb3YTh2Te6", "space_group": "C2/m", "property": "plasma frequency and Fermi velocity", "method": {"name": "r²SCAN+rVV10", "program": "The DFT code and BoltzTraP2 26.3.1", "known_error": "In our tests on 28 metals, its plasma frequencies missed the measured ones by 13% in the median and were mostly too high, most of all in the magnets Fe and FeSn, at 1.7 and 2.6 times the measured."}, "notes": ["BoltzTraP2 interpolated the bands from 999 irreducible k-points. The sums over the Fermi surface are at 300 K, without spin–orbit coupling. The plasma frequency is Drude's, unscreened. All electrons are taken to have one mean free path λ, which isn't calculated. Correlations that make electrons heavier are left out."], "structure": {"cell": {"a": 7.758, "b": 13.438, "c": 8.97, "beta": 106.76}, "sites": [["Rb", "2a", 0, 0, 0], ["Rb", "4g", 0, 0.3314, 0], ["Y", "2d", 0, 0.5, 0.5], ["Th", "4h", 0, 0.1662, 0.5], ["Te", "4i", 0.2426, 0, 0.7111], ["Te", "8j", 0.2342, 0.3358, 0.71]], "relaxed_in": "r²SCAN+rVV10", "starting_structure": "a calculated one from the Alexandria database"}, "values": {"plasma_frequency_eV": 2.32, "rms_fermi_velocity_1e5_m_per_s": 3.75, "resistivity_times_mean_free_path_1e-16_ohm_m2": 35.0, "lowest_plasma_frequency_eV": 1.24, "highest_plasma_frequency_eV": 2.7, "resistivity_times_mean_free_path_along_best_axis_1e-16_ohm_m2": 25.9, "resistivity_times_mean_free_path_along_worst_axis_1e-16_ohm_m2": 118}, "ground_state": {"method": "r²SCAN+rVV10", "program": "dft", "energy_above_hull_meV_per_atom": 33, "magnetic_order": "none"}, "notes_on_the_results": {"notes": ["The plasma frequency is 2.70 eV along a, 2.70 along b and 1.24 normal to the ab plane, with a root mean square of 2.32. On their own k-mesh, these sums have 0.54 states per eV and atom at the Fermi level.", "The resistivity times λ is 25.9 × 10⁻¹⁶ Ω m² along b, 25.9 along a and 118 normal to the ab plane, with a harmonic mean of 35.0."]}, "run_times": {"this_property": ["r²SCAN+rVV10 single point with band energies, 7 runs (12 atoms, 100 k-points): from 22 s (bands at 144 k-points) to 1.9 min (bands at 355 k-points) on 16 vCPUs (Intel Xeon), summing to 8.2 min.", "BoltzTraP2, band interpolation and Boltzmann transport, 4 runs (12 atoms, 5 bands): from 2 s (55 irreducible k-points) to 5 s (999 irreducible k-points) on 4 vCPUs (Intel Xeon), summing to 11 s.", "Together these used 2.2 vCPU-hours."]}}